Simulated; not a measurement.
{"material": "amorphous Si₅₆Ge₂₃Na₂₁ oxide", "family": "silicate glasses and oxynitrides", "design": {"base": "Si", "second": "Ge", "second_percent": 23, "third": "Na", "third_percent": 21, "fourth": null, "fourth_percent": 0, "nitrogen": 0}, "nominal_atomic_percent": {"Ge": 8.57, "Na": 7.82, "O": 62.76, "Si": 20.86}, "method": "One cell of this glass, which learned potentials quenched from the melt and DFT then relaxed. One cell's values scatter about the glass's. Springs kept the hot anions from pairing. So fast a quench leaves more disorder than a real glass has, and the composition may really crystallise or unmix. VASP then calculated the cells in r²SCAN+rVV10 at one k-point, without spin. A learned potential proposes how the ions follow a strain or a field, and directions in which it slides are pinned. That can leave one cell's modulus a fifth too high. The moduli are Voigt's averages, an upper bound. Neighbours are counted within 1.32 times the cation's usual distance to its three nearest anions, and their means are over the cations. The mean bond length averages each kind of bond's median. The formation energy is from the elements' crystals and molecules, with no correction. The electrons' responses are plain r²SCAN's. The spectrum is of independent electrons on a finer mesh, with the empty bands raised by HSE06's shift. Tauc's line is fitted where α is 30,000 to 200,000 per cm, and no gap is given where it ends well below the cells' lowest transitions. The index is at 633 nm, from ε∞ in a finite field, with that spectrum's dispersion.", "check_against_measurements": {"summary": "Against measurements on dense films and bulk glasses of oxides and oxynitrides, this method's mean error, and its root-mean-square error in a change, were: density 1% low and 5% (45 cases); Young's modulus 18% low and 21% (29 cases); index 1% high and 3% (34 cases); dielectric constant κ 3% low and 37% (76 cases); Tauc gap 13% low and 23% (31 cases, and 1 with no value). Over amorphous materials of all sorts, they were 1% high and 2% for 50 bond lengths, and 1% high and 13% for 53 coordination numbers. No formation energy or thermal conductivity was compared.", "properties": {"density": {"bar": "met", "least_change_taken_as_resolved": "12%"}, "Young's modulus": {"bar": "missed, with an error in a change of 21% (23% among films), against a bar of 11% and 64% for predicting no change", "least_change_taken_as_resolved": "26%"}, "refractive index": {"bar": "missed, with an error in a change of 4.1% among films, against a bar of 3.5% and 19% for predicting no change", "least_change_taken_as_resolved": "7%"}, "dielectric constant κ": {"bar": "missed, with an error in a change of 37% (45% among films), against a bar of 15% and 90% for predicting no change", "least_change_taken_as_resolved": "45%"}, "Tauc gap": {"bar": "missed, with an error in a change of 23%, against a bar of 9% and 39% for predicting no change", "least_change_taken_as_resolved": "26%"}, "mean bond length": {"bar": "missed, with an error in a change of 2.7% among films, against a bar of 2% and 22% for predicting no change", "least_change_taken_as_resolved": "4%"}, "mean coordination number": {"bar": "missed, with an error in a change of 13% (15% among films), against a bar of 10% and 69% for predicting no change", "least_change_taken_as_resolved": "17%"}}}, "atoms_in_the_cell": {"Ge": 9, "Na": 8, "O": 64, "Si": 21}, "density_g_per_cm3": 2.546, "youngs_modulus_gpa": 46.034, "mean_coordination": 4.053, "mean_bond_length_angstrom": 1.809, "formation_energy_ev_per_atom": -2.533, "static_dielectric_constant": 4.513, "refractive_index": 1.491, "tauc_gap_ev": 5.26, "bulk_modulus_gpa": 22.698, "shear_modulus_gpa": 19.808, "electronic_dielectric_constant": 2.193, "hse06_gap_between_levels_at_gamma_ev": 4.06, "failures": [], "structure_from_the_learned_potential": {"cubic_cell_side_angstrom": 11.765, "positions_angstrom": {"Ge": [[7.271, 1.774, 7.884], [1.03, 11.474, 5.711], [10.064, 0.046, 3.664], [7.946, 4.205, 0.279], [8.058, 9.488, 2.313], [5.736, 10.404, 4.503], [4.294, 2.383, 8.978], [7.304, 1.348, 4.914], [11.178, 9.808, 9.228]], "Na": [[0.066, 4.105, 2.406], [1.464, 5.774, 5.939], [7.605, 4.464, 3.501], [3.093, 5.354, 2.901], [10.691, 10.396, 0.89], [5.316, 5.443, 9.998], [2.491, 5.912, 8.856], [4.17, 3.943, 0.411]], "O": [[9.672, 6.942, 7.137], [5.686, 1.432, 8.456], [10.496, 4.043, 8.71], [7.117, 6.998, 6.693], [6.021, 8.994, 5.478], [10.652, 7.241, 4.675], [8.748, 8.815, 5.625], [8.802, 0.237, 0.383], [2.281, 0.726, 5.078], [7.331, 9.466, 7.752], [5.108, 1.78, 1.441], [3.772, 11.54, 0.311], [10.407, 1.071, 2.275], [1.136, 0.168, 0.326], [6.838, 2.199, 3.464], [10.727, 6.307, 2.317], [11.269, 4.771, 6.207], [10.88, 8.214, 9.859], [0.604, 0.493, 7.215], [8.189, 2.694, 9.044], [9.514, 10.332, 2.837], [5.045, 4.073, 2.806], [9.825, 10.195, 8.224], [4.184, 4.031, 8.681], [10.108, 2.744, 6.425], [0.601, 8.304, 2.976], [11.128, 11.049, 10.486], [7.225, 2.459, 6.259], [4.106, 10.775, 4.048], [4.296, 1.961, 10.733], [0.194, 8.639, 0.431], [8.321, 5.426, 1.524], [3.243, 5.838, 10.905], [7.701, 9.747, 0.619], [1.796, 9.944, 6.031], [8.098, 5.222, 8.389], [4.351, 1.702, 3.936], [0.57, 6.284, 11.136], [2.506, 0.462, 2.514], [10.842, 1.695, 11.576], [6.354, 4.189, 11.539], [0.986, 9.722, 8.521], [1.903, 4.588, 1.082], [2.991, 1.442, 8.201], [0.903, 3.032, 7.664], [11.498, 11.372, 4.525], [2.205, 9.834, 1.535], [8.087, 0.253, 7.714], [6.299, 0.009, 5.399], [1.846, 7.471, 7.246], [9.8, 7.171, 0.12], [8.893, 0.67, 4.743], [6.612, 10.119, 3.019], [0.844, 1.359, 9.679], [2.27, 7.186, 1.215], [6.246, 0.167, 11.481], [9.984, 3.802, 3.833], [8.616, 4.959, 5.769], [7.945, 10.662, 10.003], [8.486, 7.815, 2.426], [11.348, 8.847, 6.568], [1.065, 5.821, 3.833], [8.69, 2.791, 1.071], [9.094, 4.532, 10.758]], "Si": [[2.031, 5.874, 0.16], [11.722, 6.88, 3.505], [1.401, 1.548, 8.168], [8.366, 5.994, 7.002], [3.339, 0.458, 3.9], [5.296, 2.532, 2.89], [11.268, 7.484, 11.244], [0.141, 0.659, 10.915], [9.968, 4.06, 5.357], [9.637, 1.527, 0.896], [1.147, 8.864, 7.098], [9.331, 6.683, 1.59], [8.279, 10.599, 8.433], [4.877, 0.942, 0.078], [8.96, 4.108, 9.225], [1.378, 8.463, 1.563], [7.305, 8.594, 6.391], [11.188, 3.575, 7.339], [7.616, 11.112, 11.501], [10.139, 7.996, 5.987], [2.416, 11.378, 1.151]]}}, "structure_relaxed_by_dft": {"cubic_cell_side_angstrom": 11.693, "positions_angstrom": {"Ge": [[7.282, 1.786, 7.868], [1.038, 11.383, 5.7], [10.009, 0.041, 3.655], [7.87, 4.183, 0.273], [8.006, 9.441, 2.322], [5.675, 10.378, 4.494], [4.286, 2.383, 8.916], [7.258, 1.346, 4.924], [11.12, 9.737, 9.128]], "Na": [[0.058, 4.045, 2.374], [1.573, 5.602, 5.871], [7.556, 4.441, 3.521], [3.081, 5.312, 2.838], [10.619, 10.368, 0.852], [5.276, 5.486, 9.91], [2.52, 5.811, 8.73], [4.139, 3.928, 0.374]], "O": [[9.601, 6.912, 7.128], [5.705, 1.442, 8.457], [10.496, 4.055, 8.676], [7.044, 6.942, 6.67], [5.953, 8.925, 5.413], [10.543, 7.126, 4.647], [8.678, 8.753, 5.575], [8.746, 0.21, 0.406], [2.256, 0.772, 5.094], [7.25, 9.421, 7.688], [5.099, 1.775, 1.433], [3.734, 11.476, 0.332], [10.345, 1.08, 2.272], [1.094, 0.163, 0.328], [6.807, 2.187, 3.459], [10.646, 6.246, 2.28], [11.218, 4.756, 6.149], [10.787, 8.163, 9.795], [0.598, 0.449, 7.219], [8.241, 2.646, 9.048], [9.498, 10.247, 2.814], [5.063, 4.096, 2.76], [9.771, 10.088, 8.105], [4.167, 4.032, 8.583], [10.049, 2.731, 6.408], [0.583, 8.228, 2.997], [11.056, 11.01, 10.358], [7.204, 2.489, 6.249], [4.054, 10.755, 3.997], [4.249, 1.967, 10.67], [0.165, 8.594, 0.446], [8.21, 5.395, 1.535], [3.192, 5.825, 10.8], [7.636, 9.657, 0.62], [1.842, 9.861, 5.978], [8.055, 5.154, 8.353], [4.301, 1.763, 3.917], [0.504, 6.227, 11.099], [2.44, 0.519, 2.512], [10.746, 1.709, 11.491], [6.301, 4.165, 11.385], [1.013, 9.598, 8.453], [1.897, 4.523, 1.05], [3.009, 1.408, 8.133], [0.945, 3.011, 7.566], [11.456, 11.3, 4.497], [2.164, 9.789, 1.575], [8.08, 0.264, 7.652], [6.208, 0.045, 5.43], [1.87, 7.357, 7.146], [9.667, 7.176, 0.138], [8.827, 0.618, 4.751], [6.612, 10.184, 3.03], [0.869, 1.417, 9.635], [2.235, 7.133, 1.207], [6.203, 0.156, 11.383], [9.909, 3.745, 3.799], [8.563, 4.939, 5.727], [7.934, 10.58, 9.932], [8.393, 7.757, 2.477], [11.312, 8.777, 6.471], [1.05, 5.72, 3.794], [8.583, 2.763, 1.079], [9.085, 4.531, 10.737]], "Si": [[1.988, 5.827, 0.142], [11.632, 6.791, 3.491], [1.419, 1.535, 8.116], [8.303, 5.953, 6.974], [3.293, 0.516, 3.89], [5.282, 2.546, 2.867], [11.148, 7.444, 11.191], [0.129, 0.684, 10.831], [9.91, 4.033, 5.321], [9.558, 1.523, 0.9], [1.18, 8.759, 7.018], [9.228, 6.645, 1.605], [8.239, 10.527, 8.355], [4.846, 0.94, 0.073], [8.962, 4.09, 9.206], [1.347, 8.409, 1.579], [7.232, 8.534, 6.338], [11.152, 3.569, 7.291], [7.568, 11.02, 11.421], [10.07, 7.932, 5.945], [2.373, 11.328, 1.167]]}}, "run_times": ["melt and quench on the learned potential PET-MAD-S 1.6, 5 runs (99 to 102 atoms): 4,266 to 4,835 s each on 4 vCPUs (Intel Xeon).", "r²SCAN+rVV10 relaxation in VASP, 6 runs (99 to 102 atoms): 678 to 1,622 s each on 16 vCPUs (AMD EPYC, Intel Xeon).", "r²SCAN response to a field in VASP, 4 runs (99 to 102 atoms): 1,003 to 2,376 s each on 16 vCPUs (AMD EPYC, Intel Xeon).", "r²SCAN response to a field in VASP (again, by damped steps, as the Born charges had missed their sum rule), 2 runs (102 atoms): 2,449 to 3,097 s each on 16 vCPUs (AMD EPYC, Intel Xeon).", "r²SCAN+rVV10 force constants in VASP, 4 runs (99 to 102 atoms): 706 to 1,229 s each on 16 vCPUs (AMD EPYC).", "r²SCAN+rVV10 elastic constants in VASP, 6 runs (99 to 102 atoms): 1,488 to 2,322 s each on 16 vCPUs (AMD EPYC, Intel Xeon).", "HSE06 levels in VASP, 4 runs (99 to 102 atoms): 138 to 280 s each on 16 vCPUs (AMD EPYC, Intel Xeon).", "r²SCAN optical spectrum in VASP, 4 runs (99 to 102 atoms): 463 to 884 s each on 16 vCPUs (AMD EPYC, Intel Xeon).", "melt and quench on the learned potential PET-MAD-S 1.6 (with VASP's single points, to correct its pressure) (102 atoms): 7,940 s on 4 vCPUs (AMD EPYC)."]}